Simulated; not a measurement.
{"formula": "Nb2O5", "space_group": "P1", "property": "point defect", "of": {"defect": "Nb vacancy", "site": ["Nb", "1a", 0.9405, 0.3532, 0.5325]}, "method": {"name": "r²SCAN supercell at one k-point, searched from several starting structures in PBEsol, corrected for its size, and set against HSE06's band edges", "program": "VASP 6.6.1, with our DFT code for the band edges and the permittivity, and pydefect 0.10.1 for the correction"}, "notes": ["Charges from +1 to −5 were calculated, in a supercell of 168 atoms whose images lie 11.4 Å apart. There, at one mean-value k-point, away from Γ, VASP relaxed 57 defect structures with PBEsol, and then, with r²SCAN, the best at each charge that the defect held. A relaxation stops, often at its first step in the second functional, once it is predicted to gain under 4 meV more in the first or 8 meV in the second, and that gain is counted. One that runs out of steps may have up to 50 meV left. The size correction (after Kumagai and Oba) uses a static permittivity of 25 to 42 by axis. Of three sites it is on the one that is lowest at a charge of −5, by 3.53 and 6.94 eV in PBEsol. Its other charges were started only there, and on another site its levels may differ. Of the 16 sites that Nb has, only three were calculated.", "Each charge's spin was chosen at a k-point that splits degenerate levels, and in PBEsol unless another came close there, so a higher one may be the true one. Only the nearest neighbours are listed, so longer bonds may be left out.", "The remaining notes are on the crystal's structure and ground state.", "The gap in r²SCAN is typically 20 to 30% too narrow, by our tests."], "caution": "Some of these results are doubtful; see the notes after them.", "structure": {"cell": {"a": 3.809, "b": 14.487, "c": 15.202, "alpha": 104.89, "beta": 97.24, "gamma": 97.51}, "sites": [["Nb", "1a", 0, 0, 0], ["Nb", "1a", 0.008, 0.8072, 0.262], ["Nb", "1a", 0.0754, 0.6235, 0.5349], ["Nb", "1a", 0.1689, 0.0757, 0.2613], ["Nb", "1a", 0.2097, 0.8895, 0.5351], ["Nb", "1a", 0.3432, 0.1587, 0.5313], ["Nb", "1a", 0.423, 0.1159, 0.7341], ["Nb", "1a", 0.5553, 0.3851, 0.7303], ["Nb", "1a", 0.6019, 0.1988, 0.0042], ["Nb", "1a", 0.688, 0.651, 0.7304], ["Nb", "1a", 0.7101, 0.4674, 0.0036], ["Nb", "1a", 0.768, 0.2745, 0.2655], ["Nb", "1a", 0.8255, 0.9214, 0.733], ["Nb", "1a", 0.8357, 0.7285, -0.0005], ["Nb", "1a", 0.928, 0.5461, 0.266], ["Nb", "1a", 0.9405, 0.3532, 0.5325], ["O", "1a", 0.0117, 0.481, 0.5476], ["O", "1a", 0.0267, 0.3696, 0.6881], ["O", "1a", 0.0755, 0.1592, 0.9925], ["O", "1a", 0.0913, 0.0523, 0.1314], ["O", "1a", 0.1092, 0.9524, 0.2643], ["O", "1a", 0.1387, 0.871, 0.4155], ["O", "1a", 0.1511, 0.7612, 0.5462], ["O", "1a", 0.1703, 0.6519, 0.6942], ["O", "1a", 0.2131, 0.4517, 0.9858], ["O", "1a", 0.2555, 0.2392, 0.2746], ["O", "1a", 0.2619, 0.1178, 0.4089], ["O", "1a", 0.3082, 0.0476, 0.5731], ["O", "1a", 0.3274, 0.9517, 0.7067], ["O", "1a", 0.3563, 0.7397, 0.9881], ["O", "1a", 0.4061, 0.5345, 0.2771], ["O", "1a", 0.4386, 0.3228, 0.5587], ["O", "1a", 0.4579, 0.227, 0.6925], ["O", "1a", 0.5049, 0.1567, 0.8565], ["O", "1a", 0.5127, 0.0353, 0.9908], ["O", "1a", 0.5456, 0.8228, 0.2799], ["O", "1a", 0.5936, 0.6226, 0.571], ["O", "1a", 0.614, 0.5133, 0.7192], ["O", "1a", 0.6228, 0.4037, 0.85], ["O", "1a", 0.6622, 0.3221, 1.0011], ["O", "1a", 0.677, 0.2222, 0.134], ["O", "1a", 0.6936, 0.1153, 0.273], ["O", "1a", 0.7388, 0.905, 0.5773], ["O", "1a", 0.7534, 0.7935, 0.7177], ["O", "1a", 0.7692, 0.695, 0.8523], ["O", "1a", 0.7851, 0.5934, 0.9846], ["O", "1a", 0.8139, 0.5069, 0.1333], ["O", "1a", 0.8325, 0.3995, 0.2702], ["O", "1a", 0.8555, 0.3051, 0.4093], ["O", "1a", 0.869, 0.1975, 0.5442], ["O", "1a", 0.8972, 0.0771, 0.7213], ["O", "1a", 0.9118, 0.9694, 0.8561], ["O", "1a", 0.9329, 0.8749, 0.9952], ["O", "1a", 0.9397, 0.7677, 0.1322], ["O", "1a", 0.9814, 0.6812, 0.2809], ["O", "1a", 0.9927, 0.5796, 0.4129]], "relaxed_in": "r²SCAN", "starting_structure": "a calculated one from the Materials Project"}, "values": {"stable_charges": null, "transition_levels": null}, "ground_state": {"method": "r²SCAN", "program": "our DFT code", "energy_above_hull_meV_per_atom": 0, "magnetic_order": "none"}, "notes_on_the_results": {"notes": ["The band edges are HSE06's, by our DFT code, 3.0 eV apart. Aligned by the mean electrostatic potential, HSE06's valence-band top lies 0.64 eV below r²SCAN's, and its conduction-band bottom 0.26 eV above r²SCAN's, whose gap is 2.15 eV with the supercell's settings. Unless it is said below, a deep level stays put while those edges move, so its depth changes by that edge's shift.", "The defect's levels aren't settled, since at a charge of +1 and −1 a run didn't finish or didn't settle.", "The study goes on without counting those runs of the defect, so none of the numbers below is settled. That leaves no calculated state at a charge of +1, though one there may be stable. It may lie far lower, so any formation energy below may be far too high, and any charge beyond those that were calculated is a guess. As the Fermi level rises through the gap, the defect's charge goes from 0 to −1, then −2, then −5. (0/−1) lies 0.30 eV above the valence-band top and 2.75 eV below the conduction-band bottom. (−1/−2) lies 2.24 eV above the valence-band top and 0.81 eV below the conduction-band bottom. (−2/−5) lies 2.27 eV above the valence-band top and 0.78 eV below the conduction-band bottom. It takes more than one electron at once (negative U), and there the charge −3 lies 0.19 eV higher and −4 lies 0.83 eV higher.", "At a charge of −5, its 4 nearest O (at first 1.79 to 2.02 Å away) move about 0.05 Å outwards. At a charge of −2, with one unpaired electron and 93% of the atoms' spin on two O, one O atom nearby moves 2.2 Å, and then has 1 O at 1.32 Å. At a charge of −1, with two unpaired electrons and 96% of the atoms' spin on two O, one O atom nearby moves 1.5 Å, and then has 1 O at 1.23 Å. At a charge of 0, with one unpaired electron and 88% of the atoms' spin on two O, one O atom nearby moves 1.7 Å, into the empty site, and then has 1 O at 1.23 Å.", "Formation energy, not settled: 3.09 eV with the Fermi level in mid-gap (4.31 eV at the valence-band top and −1.58 eV at the conduction-band bottom), under the conditions of growth that favour the defect most, with a chemical potential, counted from the element at 0 K, of −7.35 eV for Nb, in equilibrium with O₂ gas at 1000 K and 1 bar. Under the conditions that favour it least, it costs 4.81 eV more. Where the energy is below zero, the defect would form until it had moved the Fermi level.", "At a charge of −2 the defect can capture a hole from the valence-band top, which frees 2.24 eV. Its luminescence isn't settled, since the run at a charge of −1 with the atoms held didn't finish.", "At a charge of +1, 0, −1 and −3 at least one starting structure didn't settle, or rearranged the whole cell, and is left out. At a charge of −3 or above, the vacancy's holes can bond the anions around it in many ways. So further starting structures brought those anions together, or moved one towards the empty site. The most promising new structures, if any, were also relaxed in r²SCAN, and count where it finds them clearly lower. A still lower one isn't ruled out. At a charge of −5 the correction for the cell's size is 1.3 eV. It takes the charge as a point, and hasn't been tested here at so high a charge, so what rests on that state is less sure than usual. (0/−1) lies inside r²SCAN's own valence band, and is in the gap only if it really stays put while that edge moves to HSE06's.", "Another form of this crystal is 4 meV per atom lower, so this one may be unstable to a distortion that this supercell can't hold."], "on_the_method": {"known_error": "This sort of defect wasn't checked systematically, but donors' levels deeper than 0.1 eV were 0.4 eV from measured ones on average, and anion vacancies' 0.6 eV; formation energies were 0.5 eV off for Schottky and Frenkel pairs, nearly all in halides, and a like calculation of neutral oxygen vacancies was 0.8 eV off."}}, "run_times": {"this_property": ["Our DFT code, r²SCAN single point, 2 runs (56 atoms): 33 s (16 k-points) and 87 s (56 k-points) on 16 vCPUs (Intel Xeon).", "Our DFT code, HSE06 single point with band energies (56 atoms, 10 k-points, bands at 3 k-points): 11 min on 32 vCPUs (Intel Xeon).", "Our DFT code, r²SCAN single point with band energies (56 atoms, 24 k-points, bands at 4 k-points): 13 s on 16 vCPUs (AMD EPYC).", "Our DFT code, r²SCAN DFPT Γ-point phonons, permittivity and Born charges with their ground state (56 atoms, 24 k-points, further k-points of its own for the field's response): 20 min on 16 vCPUs (AMD EPYC).", "pydefect, finite-size charge corrections, 64 runs: 2 to 22 s each on 4 vCPUs, summing to 4.3 min.", "Its runs, timed or not, include those on the perfect crystal, and any on an element, but not those behind its hull of competing phases."]}}